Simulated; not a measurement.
{"formula": "Ba8FeNb6O24", "space_group": "C2/m", "property": "band gap and magnetic moments under pressure", "method": {"name": "r²SCAN+U (U = 2.5 eV on Fe), from cells of slightly less and more volume with the shape and atoms relaxed, at 0 K", "program": "dft", "known_error": "In our tests of r²SCAN on nine mostly stiff crystals without moments, the gap's dE/d ln V was on average 1.0 eV from the measured one and its dE/dP 7 meV per GPa, though a soft crystal's error per GPa can be many times that, and those tests say nothing of a magnet's slopes."}, "notes": ["The remaining notes are on the crystal's structure and ground state.", "In our tests on oxides, the gap in r²SCAN with a U missed measured ones by 0.5 eV on average, and was about as often too wide as too narrow.", "r²SCAN+U can choose the wrong magnetic order, or give one to a crystal that really has none.", "With a U, an order of the d orbitals can distort a crystal far more than it really does."], "caution": "Some of these results are doubtful; see the notes after them.", "structure": {"cell": {"a": 10.062, "b": 5.812, "c": 18.932, "beta": 90.28}, "sites": [["Ba", "4i", 0.0029, 0, 0.8138], ["Ba", "4i", 0.3301, 0, 0.0619], ["Ba", "4i", 0.3329, 0, 0.456], ["Ba", "4i", 0.3351, 0, 0.6821], ["Fe", "2a", 0, 0, 0], ["Nb", "4i", 0.001, 0, 0.6145], ["Nb", "4i", 0.3311, 0, 0.2539], ["Nb", "4i", 0.3362, 0, 0.878], ["O", "4i", 0.1643, 0, 0.5707], ["O", "4i", 0.1669, 0, 0.3075], ["O", "4i", 0.1771, 0, 0.9333], ["O", "4i", 0.4943, 0, 0.1874], ["O", "8j", 0.0809, 0.2453, 0.4294], ["O", "8j", 0.0828, 0.2601, 0.066], ["O", "8j", 0.0869, 0.2539, 0.6925], ["O", "8j", 0.2467, 0.2482, 0.1875]], "relaxed_in": "r²SCAN+U (U = 2.5 eV on Fe)", "starting_structure": "a calculated one from the Open Quantum Materials Database"}, "values": {"gap_slope_with_pressure_meV_per_GPa": null, "gap_slope_with_log_volume_eV": null, "least_direct_gap_slope_with_log_volume_eV": null, "log_moment_slope_with_log_volume": null, "hydrostatic_bulk_modulus_GPa": null}, "ground_state": {"method": "r²SCAN+U", "program": "dft", "energy_above_hull_meV_per_atom": 0, "band_gap_eV": 1.55, "magnetic_order": "antiferromagnetic"}, "notes_on_the_results": {"notes": ["The atoms move on by up to 0.07 Å once they are relaxed more tightly, even with no strain, so the numbers that follow may be far off, and don't count as results. With 2% less and more volume (steps of 0.02 in ln V), and the shape and atoms relaxed, in the same magnetic order, the pressure changes by +2.70 and −2.42 GPa, which is a bulk modulus of 128 GPa. Each 1% of volume changes a by 0.30%, b by 0.30% and c by 0.39%, and the angles too. With no strain, the r²SCAN+U gap comes out at 1.64 eV when the crystal is relaxed again, and not 1.55, so no slope is given. From the squeezed cell to the stretched one, the conduction bands begin 1.527, 1.639 and 1.764 eV above the top of the valence bands. The integral of the spin density's size, which is 0.10 μB per atom, changes by +0.17% when squeezed and by −0.14% when stretched, so d ln m/d ln V is −0.08.", "Its elastic constants didn't settle whether the structure is mechanically stable, and these results are for it with its symmetry kept.", "The remaining notes are on the crystal's structure and ground state.", "The crystal's structure is within 0.1 Å of space group P-3m1.", "The crystal's relaxation began in space group P-3m1 with 39 atoms in the primitive cell, and didn't keep that symmetry."]}, "run_times": {"this_property": ["r²SCAN+U relaxation in a fixed cell, 11 runs (78 atoms, 32 k-points, spin-polarised): from 11 min (7 steps) to 37 min (14 steps) on 16 vCPUs, summing to 4.1 h.", "r²SCAN+U single point with band energies, 3 runs (78 atoms, 32 k-points, bands at 32 k-points, spin-polarised): 3.4 to 5.0 min each on 16 vCPUs (AMD EPYC), summing to 13 min.", "Together these used 69 vCPU-hours."]}}